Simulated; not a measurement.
{"material": "amorphous SiO₂/largely crystalline HfO₂ with an oxide layer of 50% V and 50% Y", "family": "dipole layers between amorphous silica and largely crystalline hafnia", "design": {"dopant": "V", "codopant": "Y", "share": 50}, "added_cations_1e14_per_cm2": {"V": 3.63, "Y": 3.63}, "method": "Learned potentials made this structure. NEP89 quenched the two films, and PET-MAD relaxed them, and then, with every mass set to 25 u, melted the middle of the stack at 5000 K, held it at 3200 K for 4.5 ps, cooled it to 1400 K in 9 ps and then to 100 K, and relaxed it. r²SCAN at 500 eV (PAW, Γ point, dipole correction) then relaxed it for up to 12 steps, towards 0.12 eV/Å. Atoms tagged 0 stayed where the potentials put them, and those tagged 2 moved as one body. The undoped stacks' and crystalline oxides' values were calculated beforehand in the DFT code, with the same PAW files. A threshold shift is the vacuum step of a blank, which is the same stack with a layer of HfO₂, less this stack's.", "check_against_measurements": "This method missed its check: for six elements, differences between mean shifts were 0.32 V off, where 0.25 was allowed and predicting no change gives 0.44. That supports a large change's direction, and not its size. The other quantities are unchecked. No measured shift was compared for V. Measured with Y alone, in other stacks: −0.14 V for 0.1 nm of its oxide, and −0.22 V for 0.7 nm (Zheng et al., IEEE Transactions on Electron Devices, 2022).", "limits": "There is no silicon channel, gate metal or fixed charge, and the layer was put at the interface by hand. The potentials have no explicit long-range electrostatics. PET-MAD's energies favour large dipoles more than r²SCAN's do, so it probably exaggerates differences between layers. The slab's free faces can set its gap. The melt's height is fixed by an assumed volume for each oxide, which the added thickness mostly repeats.", "note": "This is one small glass. Its step scatters from glass to glass by 0.6 to 1.2 V, depending on the layer, so only the mean of many is a prediction. A state's shares are as the DFT code divides it among the atoms, and another division would give other shares.", "zero_of_the_shifts": "The blank only adds HfO₂ to HfO₂, which should shift nothing, yet its vacuum step lies 0.26 ± 0.05 V from that of the stack with no layer, for an unknown cause. So the zero of these shifts is unsure by about that much, and those from the blank were mostly more negative than the measured ones. This layer's mean shift is negative from the blank and positive from the stack with no layer, so the calculation doesn't show which way it moves a threshold.", "threshold_shift_of_all_cells_V": {"mean": -0.261, "standard_error": 0.068, "cells": 127, "mean_from_the_stack_with_no_layer": 0.007}, "r2SCAN": {"vacuum_step_hafnia_less_silica_eV": -1.016, "slab_gap_eV": 2.235, "highest_filled_state_shares": {"O": 0.95, "Si": 0.0, "Hf": 0.05, "Y": 0.0, "V": 0.0}, "lowest_empty_state_shares": {"O": 0.25, "Si": 0.0, "Hf": 0.03, "Y": 0.01, "V": 0.71}, "threshold_shift_V": -0.607, "largest_force_left_eV_per_angstrom": 0.082, "dopants": {"V": {"effective_coordination_number": 3.79, "oxygen_bond_angstrom": 1.716, "share_of_its_oxygens_on_Si": 0.31, "share_of_its_oxygens_on_Hf": 0.44}, "Y": {"effective_coordination_number": 5.75, "oxygen_bond_angstrom": 2.305, "share_of_its_oxygens_on_Si": 0.12, "share_of_its_oxygens_on_Hf": 0.8}}, "Si_O_Si_bridges": 44, "oxygens_on_one_Si": 8, "O_O_bonds": 0}, "structure_from_the_learned_potentials": {"cell_angstrom": [10.5, 10.5, 29.0], "elements": "O Si O Si O O O Si Si Si Si O O O O O O O Si O O O O O O O O Si Si O O O Si Si Si Si O O O O O Si O Si Si O O Si O O O Si Si Si O O Si O O O O O O O O O O Si Si O O Si O O O O Hf O Hf O Hf O O O O O O O Hf O O O O Hf O Hf Hf Hf Hf Hf O O O O O O O O Hf Hf O O O O O O O O Hf Hf O O Hf O Hf O O Hf O Hf O Hf O O Hf O Hf O Hf Hf O Hf O O O Y O V Y Y O Y O O O V V O O O O O O O O V O O", "tags": "111000110111011110001100110111010010110011110001111000000001000001000001122112111111121221121221221122221211112111222112122222222112112122121122111111111111111111111111", "positions_angstrom": [[8.382, 5.61, 12.014], [3.046, 2.326, 11.813], [6.263, 2.322, 9.762], [8.991, 2.382, 6.179], [5.299, 9.043, 7.078], [9.316, 6.219, 5.093], [3.246, 1.322, 13.072], [9.561, 1.695, 10.99], [4.609, 7.704, 7.661], [1.022, 4.078, 10.91], [5.876, 2.49, 11.338], [1.91, 9.757, 9.672], [9.418, 9.768, 7.441], [1.274, 9.107, 12.207], [7.285, 5.074, 9.579], [3.627, 6.922, 11.7], [4.155, 5.277, 9.476], [3.86, 3.095, 7.967], [1.38, 1.75, 6.538], [6.755, 5.609, 5.086], [1.871, 3.368, 12.097], [4.672, 7.727, 9.29], [10.026, 8.776, 5.092], [5.055, 3.831, 5.827], [6.846, 3.669, 11.854], [8.576, 1.234, 9.822], [8.08, 2.36, 7.533], [4.521, 6.552, 10.406], [9.733, 6.291, 11.263], [9.517, 7.717, 11.914], [10.437, 7.407, 7.291], [8.762, 1.701, 12.426], [5.292, 5.45, 5.759], [2.692, 6.386, 6.11], [2.537, 0.648, 9.168], [8.342, 5.941, 8.719], [5.878, 6.188, 11.277], [9.668, 5.903, 9.669], [0.071, 2.704, 6.452], [8.96, 0.892, 5.475], [1.873, 4.182, 9.531], [0.87, 9.38, 13.76], [0.586, 5.476, 11.626], [0.71, 9.56, 10.727], [9.948, 10.167, 5.942], [8.339, 5.241, 7.278], [8.464, 3.611, 5.26], [7.393, 1.611, 8.814], [0.142, 0.53, 11.067], [10.373, 8.22, 14.342], [4.402, 3.126, 11.478], [4.161, 2.634, 6.444], [5.199, 0.071, 7.593], [8.218, 5.172, 5.659], [0.951, 0.298, 5.94], [2.693, 2.35, 5.773], [10.4, 7.28, 5.66], [2.547, 5.174, 7.203], [3.906, 0.121, 8.572], [10.229, 8.708, 9.74], [8.208, 7.57, 8.56], [5.4, 6.366, 7.126], [3.919, 6.022, 5.076], [6.625, 0.3, 8.301], [1.715, 1.569, 8.102], [2.727, 1.525, 10.476], [4.995, 1.237, 6.467], [9.597, 8.398, 8.291], [3.162, 4.442, 8.531], [3.12, 7.67, 7.004], [1.366, 6.71, 5.258], [7.074, 5.102, 11.189], [10.11, 7.915, 18.415], [1.85, 9.748, 23.92], [1.851, 6.25, 23.924], [3.375, 1.749, 18.57], [1.957, 3.277, 18.072], [1.848, 2.748, 23.92], [8.808, 7.814, 19.825], [0.72, 9.996, 20.272], [9.911, 0.949, 19.79], [8.404, 4.105, 17.704], [10.067, 10.121, 16.346], [8.198, 5.884, 19.493], [5.661, 2.693, 20.285], [4.255, 4.501, 21.91], [2.741, 4.161, 16.605], [9.504, 4.506, 21.909], [3.0, 7.999, 23.496], [8.336, 10.094, 19.729], [4.694, 0.021, 15.103], [9.508, 7.998, 21.911], [8.683, 7.032, 16.087], [2.997, 0.999, 23.493], [6.776, 1.001, 22.107], [7.491, 5.935, 17.463], [0.414, 9.748, 22.391], [5.665, 6.25, 22.395], [5.13, 8.045, 19.001], [9.486, 4.288, 19.613], [9.501, 1.005, 21.908], [1.53, 4.501, 22.106], [9.541, 9.752, 23.859], [9.539, 2.753, 23.86], [1.98, 9.48, 14.945], [9.543, 6.25, 23.866], [0.428, 1.574, 18.0], [2.946, 4.638, 19.275], [10.345, 8.117, 16.42], [4.84, 4.487, 19.746], [6.78, 4.502, 22.104], [5.755, 4.742, 18.001], [5.38, 6.35, 20.223], [7.134, 7.82, 18.502], [4.251, 1.0, 21.91], [7.102, 6.25, 23.923], [4.292, 9.751, 23.868], [3.126, 8.147, 19.38], [4.391, 1.211, 16.817], [8.246, 1.001, 23.492], [1.868, 9.816, 17.657], [4.292, 6.248, 23.864], [8.251, 7.999, 23.494], [1.535, 8.0, 22.104], [2.997, 4.498, 23.494], [7.098, 2.752, 23.921], [6.782, 7.999, 22.106], [5.661, 2.751, 22.394], [7.101, 9.749, 23.921], [6.758, 1.042, 19.646], [0.356, 2.748, 20.288], [5.663, 9.749, 22.395], [8.354, 2.324, 19.677], [2.313, 1.479, 16.151], [0.412, 2.751, 22.391], [0.048, 6.241, 20.348], [8.249, 4.501, 23.494], [1.526, 1.0, 22.104], [7.142, 3.041, 16.451], [0.414, 6.251, 22.394], [4.69, 5.195, 13.674], [3.307, 8.495, 16.287], [4.257, 8.006, 21.913], [4.288, 2.75, 23.863], [10.197, 3.142, 10.672], [2.982, 10.317, 19.756], [8.027, 9.902, 13.88], [8.864, 0.823, 13.94], [4.532, 5.098, 15.94], [1.627, 6.567, 18.912], [4.611, 7.135, 17.21], [8.309, 7.556, 13.708], [6.348, 1.451, 17.737], [5.464, 9.88, 20.125], [4.402, 9.756, 17.617], [4.612, 6.79, 13.274], [1.056, 0.476, 16.777], [0.047, 0.343, 13.873], [8.261, 1.906, 15.188], [6.867, 4.929, 15.761], [0.45, 4.617, 18.306], [4.418, 9.395, 12.684], [3.724, 7.297, 14.701], [1.689, 7.325, 16.766], [5.898, 1.192, 12.334], [4.667, 0.302, 13.363], [6.157, 7.42, 13.61], [5.204, 2.812, 15.896]]}, "structure_after_r2SCAN": {"cell_angstrom": [10.5, 10.5, 29.0], "elements": "O Si O Si O O O Si Si Si Si O O O O O O O Si O O O O O O O O Si Si O O O Si Si Si Si O O O O O Si O Si Si O O Si O O O Si Si Si O O Si O O O O O O O O O O Si Si O O Si O O O O Hf O Hf O Hf O O O O O O O Hf O O O O Hf O Hf Hf Hf Hf Hf O O O O O O O O Hf Hf O O O O O O O O Hf Hf O O Hf O Hf O O Hf O Hf O Hf O O Hf O Hf O Hf Hf O Hf O O O Y O V Y Y O Y O O O V V O O O O O O O O V O O", "tags": "111000110111011110001100110111010010110011110001111000000001000001000001122112111111121221121221221122221211112111222112122222222112112122121122111111111111111111111111", "positions_angstrom": [[8.42, 5.603, 11.98], [3.072, 2.27, 11.791], [6.286, 2.358, 9.723], [8.991, 2.382, 6.179], [5.299, 9.043, 7.078], [9.316, 6.219, 5.093], [3.362, 1.266, 13.029], [9.595, 1.648, 10.953], [4.609, 7.704, 7.661], [1.049, 4.017, 10.913], [5.896, 2.511, 11.293], [1.88, 9.712, 9.528], [9.418, 9.768, 7.441], [1.463, 9.119, 12.081], [7.3, 5.06, 9.57], [3.676, 6.932, 11.668], [4.172, 5.286, 9.448], [3.86, 3.095, 7.967], [1.38, 1.75, 6.538], [6.755, 5.609, 5.086], [1.888, 3.295, 12.104], [4.681, 7.752, 9.279], [10.026, 8.776, 5.092], [5.055, 3.831, 5.827], [6.832, 3.696, 11.846], [8.573, 1.207, 9.813], [8.08, 2.36, 7.533], [4.54, 6.561, 10.367], [9.781, 6.251, 11.242], [9.65, 7.676, 11.907], [10.437, 7.407, 7.291], [8.848, 1.681, 12.406], [5.292, 5.45, 5.759], [2.692, 6.386, 6.11], [2.525, 0.623, 9.141], [8.342, 5.941, 8.719], [5.924, 6.236, 11.208], [9.685, 5.889, 9.646], [0.071, 2.704, 6.452], [8.96, 0.892, 5.475], [1.905, 4.158, 9.543], [1.106, 9.428, 13.635], [0.608, 5.409, 11.615], [0.754, 9.518, 10.659], [9.948, 10.167, 5.942], [8.339, 5.241, 7.278], [8.464, 3.611, 5.26], [7.403, 1.606, 8.804], [0.155, 0.468, 11.005], [10.622, 8.268, 14.199], [4.4, 3.092, 11.41], [4.161, 2.634, 6.444], [5.199, 0.071, 7.593], [8.218, 5.172, 5.659], [0.951, 0.298, 5.94], [2.693, 2.35, 5.773], [10.4, 7.28, 5.66], [2.547, 5.174, 7.203], [3.906, 0.121, 8.572], [10.225, 8.665, 9.735], [8.208, 7.57, 8.56], [5.4, 6.366, 7.126], [3.919, 6.022, 5.076], [6.625, 0.3, 8.301], [1.715, 1.569, 8.102], [2.697, 1.443, 10.487], [4.995, 1.237, 6.467], [9.597, 8.398, 8.291], [3.162, 4.442, 8.531], [3.12, 7.67, 7.004], [1.366, 6.71, 5.258], [7.1, 5.118, 11.178], [10.585, 8.025, 18.233], [2.33, 9.843, 23.654], [2.33, 6.346, 23.659], [3.792, 1.876, 18.338], [2.326, 3.372, 17.856], [2.328, 2.843, 23.655], [9.252, 7.948, 19.602], [1.194, 10.119, 20.011], [10.386, 1.053, 19.507], [8.792, 4.25, 17.504], [10.454, 10.165, 16.225], [8.633, 6.016, 19.286], [6.116, 2.784, 20.034], [4.735, 4.596, 21.645], [3.122, 4.183, 16.361], [9.984, 4.601, 21.644], [3.48, 8.094, 23.23], [8.81, 10.202, 19.473], [4.898, -0.093, 14.98], [9.988, 8.093, 21.646], [9.093, 7.101, 15.991], [3.477, 1.094, 23.228], [7.255, 1.096, 21.842], [7.849, 6.066, 17.292], [0.894, 9.844, 22.125], [6.145, 6.345, 22.13], [5.578, 8.168, 18.831], [9.916, 4.415, 19.362], [9.981, 1.1, 21.642], [2.01, 4.596, 21.84], [10.021, 9.848, 23.593], [10.019, 2.848, 23.595], [2.219, 9.522, 14.827], [10.022, 6.345, 23.601], [0.87, 1.666, 17.71], [3.361, 4.738, 19.028], [10.804, 8.176, 16.248], [5.242, 4.551, 19.502], [7.259, 4.597, 21.839], [6.154, 4.699, 17.737], [5.837, 6.405, 19.944], [7.566, 7.956, 18.316], [4.731, 1.095, 21.645], [7.582, 6.345, 23.658], [4.772, 9.846, 23.603], [3.572, 8.256, 19.136], [4.799, 1.314, 16.619], [8.726, 1.096, 23.227], [2.314, 9.904, 17.446], [4.772, 6.343, 23.598], [8.731, 8.094, 23.229], [2.014, 8.095, 21.839], [3.477, 4.593, 23.229], [7.578, 2.847, 23.656], [7.262, 8.094, 21.841], [6.141, 2.846, 22.129], [7.58, 9.844, 23.656], [7.231, 1.149, 19.408], [0.838, 2.854, 20.002], [6.142, 9.844, 22.13], [8.821, 2.42, 19.429], [2.745, 1.508, 15.879], [0.892, 2.846, 22.126], [0.501, 6.311, 20.105], [8.729, 4.596, 23.228], [2.006, 1.095, 21.838], [7.484, 3.206, 16.293], [0.894, 6.346, 22.129], [4.992, 5.267, 13.527], [3.754, 8.611, 16.153], [4.736, 8.101, 21.648], [4.768, 2.845, 23.597], [10.243, 3.084, 10.619], [3.452, 10.449, 19.528], [8.285, 9.929, 13.956], [9.124, 0.844, 13.922], [4.887, 5.18, 15.751], [2.079, 6.668, 18.703], [5.107, 7.247, 17.007], [8.512, 7.566, 13.749], [6.743, 1.573, 17.527], [5.951, 9.98, 19.912], [4.85, 9.886, 17.493], [4.848, 6.864, 13.128], [1.498, 0.511, 16.508], [0.314, 0.401, 13.739], [8.646, 1.978, 15.145], [7.245, 5.095, 15.54], [0.857, 4.744, 18.037], [4.539, 9.384, 12.497], [4.021, 7.36, 14.572], [2.148, 7.391, 16.59], [5.977, 1.195, 12.258], [4.789, 0.252, 13.246], [6.378, 7.564, 13.411], [5.593, 2.868, 15.625]]}, "run_times": ["melt and quench of 2 cells with the learned potential PET-MAD, 64 runs (168 atoms): 2,280 to 5,525 s each on 4 vCPUs (AMD EPYC, Intel Xeon).", "r²SCAN relaxation, 128 runs (168 atoms): 89 to 735 s each on 16 vCPUs (AMD EPYC, Intel Xeon).", "HSE06 single point, 4 runs (168 atoms): 454 to 712 s each on 16 vCPUs (AMD EPYC)."]}